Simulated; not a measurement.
{"formula": "ZrRhSb", "space_group": "F-43m", "property": "point defect", "of": {"defect": "interstitial H"}, "method": {"name": "DD-RSH-CAM supercell at one k-point, with the atoms held where r²SCAN left them after a search in PBEsol, and corrected for its size", "program": "VASP 6.6.1, with our DFT code for the band gap and the permittivities, and pydefect 0.10.1 for the correction", "known_error": "Hydrogen's levels were 0.13 eV from measured ones on average in eight semiconductors."}, "notes": ["Charges from +1 to −1 were calculated, in a supercell of 48 atoms whose images lie 10.9 Å apart. There, at one mean-value k-point, away from Γ, VASP relaxed twelve defect structures with PBEsol, and then, with r²SCAN, the best at each charge that the defect held. A relaxation stops, often at its first step in the second functional, once it is predicted to gain under 4 meV more in the first or 8 meV in the second, and that gain is counted. One that runs out of steps may have up to 50 meV left. The size correction (after Kumagai and Oba) uses a static permittivity of 22.", "Only its likeliest places were calculated, so a lower one may have been missed. Only the nearest neighbours are listed, so longer bonds may be left out.", "The remaining notes are on the crystal's structure and ground state.", "The gap in r²SCAN is typically 20 to 30% too narrow, by our tests."], "structure": {"cell": {"a": 6.296}, "sites": [["Zr", "4a", 0, 0, 0], ["Rh", "4c", 0.25, 0.25, 0.25], ["Sb", "4b", 0.5, 0.5, 0.5]], "relaxed_in": "r²SCAN", "starting_structure": "a calculated one from the Materials Project"}, "values": {"host_band_gap_eV": 1.37, "stable_charges": [1, -1], "transition_levels": [{"charges": "+1/-1", "above_valence_band_eV": 0.86, "below_conduction_band_eV": 0.51}]}, "ground_state": {"method": "r²SCAN", "program": "our DFT code", "energy_above_hull_meV_per_atom": 0, "magnetic_order": "none"}, "notes_on_the_results": {"notes": ["VASP then ran DD-RSH-CAM on three of the defect's structures and on the perfect cell, with the atoms held. Those are the states that were stable in r²SCAN or might become so, and the hybrid hasn't tested any other charge. The valence-band top is the perfect cell's highest level, moved by r²SCAN's step from its k-point to the true top, and the gap of 1.4 eV is DD-RSH-CAM's by our DFT code. These values leave out spin–orbit coupling, which narrows the ground state's gap by 0.05 eV. DD-RSH-CAM's share of exact exchange falls from 100% at short range to 7% at long range, which is the inverse of the crystal's electronic permittivity, and is half way between at 0.3 Å. Where a band edge is made of d levels whose shell isn't full, DD-RSH-CAM's gap can be far too wide: by 1 to 3 eV in the monoxides from MnO to NiO (Liu et al., 2020, J. Phys.: Condens. Matter 32, 015502). In our tests it is 0.7 eV too wide in TiO₂, whose shell is empty, and in LiCoO₂, whose cobalt has no moment, it is 6.5 eV where HSE06 gives 4.2.", "As the Fermi level rises through the gap, the defect's charge goes from +1 to −1. (+1/−1) lies 0.86 eV above the valence-band top and 0.51 eV below the conduction-band bottom. It takes more than one electron at once (negative U), and there the charge 0 lies 0.47 eV higher by a hydrogen-like estimate.", "Counting from the valence-band top, the study from r²SCAN's energies, in HSE06's gap of 1.5 eV, has (+1/−1) at 1.02 eV. That puts (+1/−1) 0.52 eV below HSE06's conduction-band bottom.", "At a charge of +1, it has 1 Rh at 1.64 Å. At a charge of −1, it has 4 Zr at 2.27 to 2.71 Å and 3 Sb at 2.72 Å."]}, "run_times": {"this_property": ["Our DFT code, r²SCAN DFPT permittivity and Born charges with their ground state (3 atoms, 6×6×6 k-mesh, further k-points of its own for the field's response): 10 s on 4 vCPUs (AMD EPYC).", "Our DFT code, RPA@r²SCAN dielectric matrix at one q-point with its ground state (3 atoms, 2×2×2 k-mesh, 560 empty bands, 150 eV screening cutoff): 6 s on 4 vCPUs (Intel Xeon).", "Our DFT code, DD-RSH-CAM single point (3 atoms, 6×6×6 k-mesh): 12 s on 16 vCPUs (Intel Xeon).", "Our DFT code, DD-RSH-CAM's screened stand-in single point with band energies (3 atoms, 6×6×6 k-mesh, bands at 3 k-points): 26 s on 16 vCPUs (Intel Xeon).", "Our DFT code, r²SCAN single point (3 atoms, 5×5×5 k-mesh): 5 s on 4 vCPUs (Intel Xeon).", "Our DFT code, HSE06 single point with band energies (3 atoms, 6×6×6 k-mesh, bands at 3 k-points): 20 s on 16 vCPUs (Intel Xeon).", "Our DFT code, r²SCAN single point with band energies (3 atoms, 7×7×7 k-mesh, bands at 4 k-points): 7 s on 4 vCPUs (Intel Xeon).", "Our DFT code, r²SCAN DFPT Γ-point phonons, permittivity and Born charges with their ground state (3 atoms, 6×6×6 k-mesh, further k-points of its own for the field's response): 19 s on 4 vCPUs (AMD EPYC).", "pydefect, finite-size charge corrections, 14 runs: 2 s each on 4 vCPUs (AMD EPYC), summing to 28 s.", "Its runs, timed or not, include those on the perfect crystal, and the semilocal search for the defect's structures."]}}